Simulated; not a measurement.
{"step": "(CH3)3CNH2* → CH3C(CH2)(CH3)NH2* + H*", "covered_by": "(CH3)3CN*, 5 in the cell, or 2.9 a nm²", "face": "Mo(110)", "about": "Part of a network of reactions for the thermal atomic layer deposition of Mo on itself. The slab was cut from the crystal at rev-vdW-DF2's lattice (a = 3.149 Å), and is 6.7 Å thick, with its lowest 50% of atoms held. In rev-vdW-DF2's tests of this slab with Cl, CO and an adatom, a finer k-mesh than the energies' moved an energy of adsorption by up to 0.03 eV (1.5%), a wider cell (where the site was the same) by 0.02 eV (0.8%), and more held layers by 0.02 eV (0.9%), where the percentages are of those energies' mean size. ", "method": "Plane-wave PAW DFT in our DFT code. rev-vdW-DF2 made the structures and vibrations, from starts that learned potentials proposed, and r²SCAN+rVV10, optB88-vdW and RPBE are single points on those structures. optB88-vdW is close kin to rev-vdW-DF2, so their agreement shows little. RPBE has no dispersion, so it binds large fragments too weakly, to the slab and to each other. A star marks what is adsorbed. Energies are electronic, with no zero-point energy unless they say so. PET-MAD ran with D3 dispersion. The slab is Mo100, with its lowest 50 atoms held, in a cell of 1.75 nm² by 25 Å, with a dipole correction. Its k-mesh is 2×2 shifted for structures and 3×3 for energies, which are extrapolated from a Gaussian smearing of 0.2 eV. Each energy had a search for lower electronic states. rev-vdW-DF2's also tested for a magnet, and the other methods have spin only where it found one. In a bond or a structure the slab's atoms are marked (s) and the layer's (l), and z is from the slab's highest atom under the layer alone. Atoms count as bonded within 1.22 times the sum of their covalent radii plus 0.1 Å, and hollows of different stacking aren't told apart. Wavenumbers are with the slab held still, so by the reduced mass the stretch of a bond to one of its atoms is too low, by up to about half where that atom is much the lighter. The layer is held still too, so the stretch of a heavy atom's bond to one of its light atoms can be several times too low. The layer's copies are spectators, and whatever the equation names is added to them. Every structure has that same count, which stay whole on the slab but are arranged anew, and its energy is taken against the layer alone, as its own search arranged it, which needn't be the lowest way. What is added can squeeze the spectators into the rest of a small cell, which can cost more than on a wide face at this coverage. Only a metal atom that is added, bare or in a complex, may bond to spectators, and not if one of its ligands is their like. Any other bond to one counts as another species, and so as another step. Whether such a layer would form, or last at a process's temperature, isn't tested here. Each reactant and product is at its lowest found, in a cell of its own with the whole layer.", "the_layer_alone_in_rev-vdW-DF2": {"copies_by_their_bonds": {"N to 3 Mo": 5}}, "search": "The learned potential PET-MAD began 18 scans and 40 guesses with the bonds half made, tried tops in 64 further arrangements of the spectators, and refined the lowest. DFT tried 3 of its lowest paths, and a lower one may exist. Moves between sites, of the spectators too, are taken to be faster than the step.", "known_errors": ["Against 15 barriers of small molecules on Ru, Rh, Ir and NiAl, derived from measurements (three are those of functionals that match molecular beams, one of them RPBE), the mean absolute error was 0.41 eV (46% of the mean size) in rev-vdW-DF2, 0.50 (55%) in r²SCAN+rVV10, 0.35 (39%) in optB88-vdW and 0.16 (18%) in RPBE. On average rev-vdW-DF2 put the 7 from the gas 0.56 eV (77%) too low, the 5 splittings on the surface 0.29 eV (31%) too low and the 3 recombinations 0.28 eV (22%) too high. In rev-vdW-DF2, 29 differences between them of over 0.2 eV (0.87 on average) were 58% off, and 86% had the right sign. So rev-vdW-DF2 missed our pass mark (0.2 eV and 25%, with differences under 50% off and 85% right in sign). RPBE met it. Trends between faces are barely tested. No measured case had a halogen, a precursor or a large ligand, or was on Mo or a silicide.", "That check is of clean faces. Among spectators only two values were checked, water's binding among O on Ru and CO's barrier to burning among O on Rh (with 0.44 of a layer, against the measured 0.5), and the mean absolute error was 0.18 eV (20% of the mean size) in rev-vdW-DF2, 0.33 (37%) in r²SCAN+rVV10, 0.18 (21%) in optB88-vdW and 0.27 (30%) in RPBE. These are too few for a pass.", "A lower arrangement may exist. A fragment that is no step's reactant has seldom had such a start.", "Of 161 random states and tops on covered faces, a search twice as long from another seed found one lower by over 0.1 eV for 29 (18%), by 1.12 eV at most, and only a higher one for 25. It found one for 1 of the 2 that had none.", "In 14 random cases with no spin in the narrower cells, VASP's r²SCAN+rVV10 gave the saddles' heights over their two ends within 0.008 eV of this program's on average (1.0% of their mean size), and 0.04 eV at worst."], "outcome": "The top is a saddle that was converged on DFT's forces, with a negative curvature along its mode. DFT relaxations from its two sides gave the structures before and after it. Those could stop at 0.05 eV/Å, so either may be a shelf and no true minimum.", "top_above_the_reactants_eV": {"covered": {"rev-vdW-DF2": 0.79, "r²SCAN+rVV10": 0.78, "optB88-vdW": 0.91, "RPBE": 1.22, "range": "0.44 eV, 48% of their mean size (0.13 eV without RPBE)"}, "clean": {"rev-vdW-DF2": 0.64, "r²SCAN+rVV10": 0.66, "optB88-vdW": 0.72, "RPBE": 0.87}}, "top_above_the_free_molecule_eV": {"covered": {"rev-vdW-DF2": 0.37, "r²SCAN+rVV10": 0.23, "optB88-vdW": 0.33, "RPBE": 2.62, "range": "2.39 eV, 269% of their mean size (0.14 eV without RPBE)", "signs": "agree"}, "clean": {"rev-vdW-DF2": -0.7, "r²SCAN+rVV10": -0.83, "optB88-vdW": -0.68, "RPBE": 0.5}}, "rise_of_the_top_from_the_clean_face_eV": {"rev-vdW-DF2": 1.08, "r²SCAN+rVV10": 1.06, "optB88-vdW": 1.01, "RPBE": 2.11, "range": "1.10 eV, 84% of their mean size (0.07 eV without RPBE)", "signs": "agree"}, "rates": {"about": "By transition-state theory, at kT/h over the highest in free energy of the top and the two sides, with no tunnelling, diffusion or count of equivalent paths. Where two fragments meet, a constant is per site, and is to be multiplied by both coverages. The adsorbate's atoms vibrate harmonically on a rigid slab, with imaginary modes and those under 50 cm⁻¹ raised to that, which understates the entropy of what is loosely bound. They leave out the layer's own vibrations and the entropy of its arrangements. The products apart have no energy here, so no rise to them is counted.", "°C": [200, 300, 400], "forward": {"rev-vdW-DF2_zero_point_change_to_the_top_eV": -0.18, "rev-vdW-DF2_prefactor_over_the_top_at_300_°C_per_s": "1.4e+12", "log10_rate_constant_per_s": {"rev-vdW-DF2": [5.6, 6.8, 7.6], "r²SCAN+rVV10": [5.7, 6.8, 7.6], "optB88-vdW": [4.3, 5.7, 6.7], "RPBE": [1.0, 3.0, 4.4], "range": [4.7, 3.8, 3.2], "range_without_RPBE": [1.4, 1.1, 0.9]}}, "from_the_gas": {"about": "Of an ideal gas that is trapped at every collision, and then either leaves or takes this step, on 15 sites a nm². It assumes a free way to where the path begins, which may be a ready hole in the layer, so the real chance may be orders of magnitude lower.", "collisions_per_site_and_s_at_10_Pa": [9400.0, 8600.0, 7900.0], "log10_chance_per_collision_if_the_way_in_is_free": {"rev-vdW-DF2": [-8.7, -8.1, -7.7], "r²SCAN+rVV10": [-7.2, -6.9, -6.6], "optB88-vdW": [-8.3, -7.8, -7.4], "RPBE": [-32.6, -27.9, -24.5], "range": [25.4, 21.0, 17.9], "range_without_RPBE": [1.5, 1.2, 1.1]}}}, "in_rev-vdW-DF2": {"apart": {"(CH3)3CNH2*": "N to 1 Mo", "H*": "H to 3 Mo"}, "along_the_path": {"before": {"eV_against_the_top_on_the_structures_mesh": -0.66, "parting_C10–H13_Å": 1.11, "bonded": "N to 1 Mo"}, "top": {"eV_against_the_top_on_the_structures_mesh": 0.0, "parting_C10–H13_Å": 1.54, "bonded": "C to 1 Mo; H to 2 Mo; N to 1 Mo"}, "after": {"eV_against_the_top_on_the_structures_mesh": -0.72, "parting_C10–H13_Å": 2.5, "bonded": "C to 1 Mo; H to 3 Mo; N to 1 Mo"}}, "at_the_top": {"bonds_to_the_slab_Å": {"C10–Mo(s)": [2.42], "H13–Mo(s)": [1.83, 2.15], "N14–Mo(s)": [2.29]}, "own_bonds_Å": {"C1–C5": 1.54, "C5–C6": 1.52, "C5–C10": 1.53, "C5–N14": 1.5}, "bader_charge_e": -0.38, "bader_charges_e": {"C1": 0.01, "C5": 0.33, "C6": 0.0, "C10": -0.22, "N14": -1.02}, "work_function_eV": {"the_layer_alone": 3.5, "with_it": 3.16}, "wavenumbers_cm-1": "1082i 93 127 136 173 211 227 273 314 353 378 426 457 475 533 556 738 760 893 902 928 956 982 1048 1061 1091 1159 1221 1298 1342 1358 1371 1408 1423 1443 1449 1547 1595 2829 2878 2929 2953 2996 3001 3027 3029 3321 3384", "to_the_nearest_spectators_Å": ["H11–H(l) 1.91", "H16–H(l) 1.99", "H9–H(l) 2.22"], "structure_Å": "C1 0.00 0.00 4.52; H2 -0.47 0.86 5.02; H3 -0.20 -0.89 5.13; H4 1.09 0.15 4.50; C5 -0.58 -0.21 3.11; C6 -2.09 -0.39 3.26; H7 -2.31 -1.23 3.94; H8 -2.55 0.52 3.68; H9 -2.57 -0.59 2.28; C10 0.12 -1.39 2.43; H11 -0.04 -2.30 3.02; H12 1.21 -1.22 2.42; H13 -0.86 -1.88 1.36; N14 -0.36 1.00 2.26; H15 -0.87 1.80 2.64; H16 0.63 1.26 2.32; Mo(s) 0.36 -1.51 0.03; Mo(s) -2.35 -1.49 -0.14; Mo(s) -0.56 1.08 -0.02; H(l) -0.88 -4.01 2.88; H(l) 0.94 2.39 3.92; H(l) -4.74 -0.17 2.52"}}, "notes": ["Some of the clean face's values are from a cell of another width.", "In RPBE the reactant lies above the free molecule at this structure, so barriers and rates from that state mean little there."], "run_times": ["a search for a fragment's layers with the learned potential PET-MAD (226 atoms): 4,236 s on 16 vCPUs (AMD EPYC).", "anneals by molecular dynamics, and relaxations with a learned potential, and not DFT (170 atoms): 142 s on one shared H100.", "relaxations with a learned potential, and not DFT (170 atoms): 2 s on one shared H100.", "rev-vdW-DF2 relaxation of a slab in our DFT code, 4 runs (170 atoms): 277 to 563 s each on 16 vCPUs (AMD EPYC).", "a run of our DFT code that needed more memory, 2 runs (170 to 186 atoms): 297 to 304 s each on 16 vCPUs (AMD EPYC).", "rev-vdW-DF2 single point on a slab in our DFT code, with a search for lower electronic states, 2 runs (170 to 186 atoms): 282 to 303 s each on 32 vCPUs (AMD EPYC).", "a search for a fragment's poses with the learned potential PET-MAD (116 atoms): 726 s on 16 vCPUs (AMD EPYC).", "a search for a step's saddles with the learned potential PET-MAD, 2 runs (116 to 186 atoms): 1,501 to 3,025 s each on 16 vCPUs (Intel Xeon).", "a search for a fragment's poses among spectators with the learned potential PET-MAD (186 atoms): 925 s on 16 vCPUs (AMD EPYC).", "rev-vdW-DF2 search for a saddle and its ends in our DFT code, with the learned potential PET-MAD choosing the steps (186 atoms): 5,959 s on 16 vCPUs (Intel Xeon).", "r²SCAN+rVV10 single point on a slab in our DFT code, with a search for lower electronic states, 2 runs (170 to 186 atoms): 303 to 345 s each on 16 vCPUs (AMD EPYC).", "optB88-vdW single point on a slab in our DFT code, with a search for lower electronic states, 2 runs (170 to 186 atoms): 108 to 340 s each on 16 vCPUs (AMD EPYC, Intel Xeon).", "RPBE single point on a slab in our DFT code, with a search for lower electronic states, 2 runs (170 to 186 atoms): 95 to 115 s each on 16 vCPUs (AMD EPYC).", "rev-vdW-DF2 single point on a slab in our DFT code, with a search for lower electronic states (170 atoms): 82 s on 16 vCPUs (AMD EPYC).", "rev-vdW-DF2 force constants of an adsorbate by finite differences in our DFT code, 3 runs (186 atoms): 1,183 to 1,486 s each on 16 vCPUs (AMD EPYC, Intel Xeon)."]}